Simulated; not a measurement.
{"series": "Core levels after adsorption of C4F6 on bare oxides", "what_changes": "the oxide", "about": "These values are gathered from the members' own records, and the series may have further members that aren't given here. A pair of members is compared in the methods that have both. The methods disagree on it if two put it in opposite orders, each by more than any stated margin, and it's otherwise too close to tell if one is within that margin. Signs are counted likewise. A percentage is null where the mean size is within the margin. Agreement between methods doesn't show that they're right.", "quantities": [{"quantity": "F 1s binding energy from the clean face's vacuum level, in eV", "methods_and_checks": ["Plane-wave PAW DFT in VASP 6.6.1, as the difference of total energies with and without a core hole, corrected on a surface for the hole's periodic images. Each functional takes the same structure, which r²SCAN+rVV10 in our DFT code relaxed, mostly from a learned potential's proposal. Each element's binding energies are tied to one measured line, so the functionals' agreement on their size shows little, and it's their changes between members that test them. The runs have a frozen core, and on our test molecules r²SCAN's 2p shifts of Al, Si, P and S were on average 6 to 7% larger than all-electron PySCF's, by up to 0.6 eV, and some metals' were off by as large a share or more. A small shift whose initial- and final-state parts nearly cancel can be off by a larger one. A member with unlike atoms of an element gives the sort that its note names. Unless the quantity names an element, that atom can be of another element from one member to the next, as the one that binds comes first. Outside metals each face has its own zero, its vacuum level, so a change of binding energy between faces includes that of their potentials, and spectra wouldn't show it as it stands. Members can differ in their site and coverage, and their own records have the known errors."], "members": [{"member": "bare MgO(100)", "note": "1s of F in C4F6, bonded to C, and to Mg of the surface; the mean of 1 at 690.18 and 2 at 691.09 in r²SCAN; its sort is unchecked against measurements", "r²SCAN": 690.79, "HSE06": 690.72, "PBEsol": 690.77}, {"member": "bare α-Al₂O₃(0001)", "note": "1s of F in C4F6, bonded to C, and to Al of the surface; its sort is unchecked against measurements", "r²SCAN": 693.32, "HSE06": 693.37, "PBEsol": 693.28}, {"member": "bare anatase TiO₂(101)", "note": "1s of F in C4F6, bonded to C, and to Ti of the surface; its sort is unchecked against measurements", "r²SCAN": 693.31, "HSE06": 693.4, "PBEsol": 693.19}, {"member": "bare monoclinic ZrO₂(-111)", "note": "1s of F in C4F6, bonded to C, and to Zr of the surface; the mean of 1 at 690.66 and 2 at 691.77 in r²SCAN; its sort is unchecked against measurements", "r²SCAN": 691.4, "HSE06": 691.41, "PBEsol": 691.38}, {"member": "bare monoclinic HfO₂(-111)", "note": "1s of F in C4F6, bonded to C, and to Hf of the surface; its sort is unchecked against measurements", "r²SCAN": 691.69, "HSE06": 691.65, "PBEsol": 691.68}], "agreement": {"margin": 0.1, "all methods": {"on_each_member's_sign": {"agree": 5, "disagree": 0}, "on_each_pair's_order": {"agree": 9, "disagree": 0, "too_close_to_tell": 1}}, "HSE06 against r²SCAN": {"on_each_member's_sign": {"agree": 5, "disagree": 0}, "on_each_pair's_order": {"agree": 9, "disagree": 0, "too_close_to_tell": 1}, "mean_difference": 0.008, "mean_absolute_difference_as_percent_of_the_mean_size": 0.0, "mean_absolute_difference_in_changes_between_members_as_percent_of_their_mean_size": 5.9}, "PBEsol against r²SCAN": {"on_each_member's_sign": {"agree": 5, "disagree": 0}, "on_each_pair's_order": {"agree": 9, "disagree": 0, "too_close_to_tell": 1}, "mean_difference": -0.042, "mean_absolute_difference_as_percent_of_the_mean_size": 0.0, "mean_absolute_difference_in_changes_between_members_as_percent_of_their_mean_size": 3.4}}}, {"quantity": "shift from free C4F6's F bonded to C, in eV", "methods_and_checks": ["Plane-wave PAW DFT in VASP 6.6.1, as the difference of total energies with and without a core hole, corrected on a surface for the hole's periodic images. Each functional takes the same structure, which r²SCAN+rVV10 in our DFT code relaxed, mostly from a learned potential's proposal. Each element's binding energies are tied to one measured line, so the functionals' agreement on their size shows little, and it's their changes between members that test them. The runs have a frozen core, and on our test molecules r²SCAN's 2p shifts of Al, Si, P and S were on average 6 to 7% larger than all-electron PySCF's, by up to 0.6 eV, and some metals' were off by as large a share or more. A small shift whose initial- and final-state parts nearly cancel can be off by a larger one. A member with unlike atoms of an element gives the sort that its note names. Unless the quantity names an element, that atom can be of another element from one member to the next, as the one that binds comes first. Outside metals each face has its own zero, its vacuum level, so a change of binding energy between faces includes that of their potentials, and spectra wouldn't show it as it stands. Members can differ in their site and coverage, and their own records have the known errors."], "members": [{"member": "bare MgO(100)", "note": "1s of F in C4F6, bonded to C, and to Mg of the surface; the mean of 1 at -3.53 and 2 at -3.69 in r²SCAN; counted from free C4F6's F bonded to C (the one at 693.71 eV in r²SCAN, 1.35 Å from its heavy neighbour) and free C4F6's F bonded to C (the mean of 2 such atoms, at 694.78 eV in r²SCAN); its sort is unchecked against measurements", "r²SCAN": -3.64, "HSE06": -3.75, "PBEsol": -3.64}, {"member": "bare α-Al₂O₃(0001)", "note": "1s of F in C4F6, bonded to C, and to Al of the surface; counted from free C4F6's F bonded to C (the one at 693.71 eV in r²SCAN, 1.35 Å from its heavy neighbour); its sort is unchecked against measurements", "r²SCAN": -0.39, "HSE06": -0.4, "PBEsol": -0.42}, {"member": "bare anatase TiO₂(101)", "note": "1s of F in C4F6, bonded to C, and to Ti of the surface; counted from free C4F6's F bonded to C (the mean of 2 such atoms, at 693.71 eV in r²SCAN); its sort is unchecked against measurements", "r²SCAN": -0.4, "HSE06": -0.37, "PBEsol": -0.51}, {"member": "bare monoclinic ZrO₂(-111)", "note": "1s of F in C4F6, bonded to C, and to Zr of the surface; the mean of 1 at -3.06 and 2 at -2.48 in r²SCAN; counted from free C4F6's F bonded to C (the one at 693.71 eV in r²SCAN, 1.35 Å from its heavy neighbour) and free C4F6's F bonded to C (the mean of 2 such atoms, at 694.25 eV in r²SCAN, which lie from 693.71 to 694.79); its sort is unchecked against measurements", "r²SCAN": -2.67, "HSE06": -2.71, "PBEsol": -2.67}, {"member": "bare monoclinic HfO₂(-111)", "note": "1s of F in C4F6, bonded to C, and to Hf of the surface; counted from free C4F6's F bonded to C (the one at 694.79 eV in r²SCAN, 1.31 Å from its heavy neighbour); its sort is unchecked against measurements", "r²SCAN": -3.1, "HSE06": -3.19, "PBEsol": -3.09}], "agreement": {"margin": 0.1, "all methods": {"on_each_member's_sign": {"agree": 5, "disagree": 0}, "on_each_pair's_order": {"agree": 9, "disagree": 0, "too_close_to_tell": 1}}, "HSE06 against r²SCAN": {"on_each_member's_sign": {"agree": 5, "disagree": 0}, "on_each_pair's_order": {"agree": 9, "disagree": 0, "too_close_to_tell": 1}, "mean_difference": -0.044, "mean_absolute_difference_as_percent_of_the_mean_size": 2.7, "mean_absolute_difference_in_changes_between_members_as_percent_of_their_mean_size": 3.9}, "PBEsol against r²SCAN": {"on_each_member's_sign": {"agree": 5, "disagree": 0}, "on_each_pair's_order": {"agree": 9, "disagree": 0, "too_close_to_tell": 1}, "mean_difference": -0.026, "mean_absolute_difference_as_percent_of_the_mean_size": 1.5, "mean_absolute_difference_in_changes_between_members_as_percent_of_their_mean_size": 2.9}}}, {"quantity": "C 1s binding energy from the clean face's vacuum level, in eV", "methods_and_checks": ["Plane-wave PAW DFT in VASP 6.6.1, as the difference of total energies with and without a core hole, corrected on a surface for the hole's periodic images. Each functional takes the same structure, which r²SCAN+rVV10 in our DFT code relaxed, mostly from a learned potential's proposal. Each element's binding energies are tied to one measured line, so the functionals' agreement on their size shows little, and it's their changes between members that test them. The runs have a frozen core, and on our test molecules r²SCAN's 2p shifts of Al, Si, P and S were on average 6 to 7% larger than all-electron PySCF's, by up to 0.6 eV, and some metals' were off by as large a share or more. A small shift whose initial- and final-state parts nearly cancel can be off by a larger one. A member with unlike atoms of an element gives the sort that its note names. Unless the quantity names an element, that atom can be of another element from one member to the next, as the one that binds comes first. Outside metals each face has its own zero, its vacuum level, so a change of binding energy between faces includes that of their potentials, and spectra wouldn't show it as it stands. Members can differ in their site and coverage, and their own records have the known errors."], "members": [{"member": "bare MgO(100)", "note": "1s of C in C4F6, bonded to 2 F and C, and to O of the surface; its own record has a doubt; its sort is unchecked against measurements. Its energy was slow to settle, probably as electrons drifted into a level that the hole pulls down, so every functional's value may include some or all of that transfer.", "HSE06": 295.55, "PBEsol": 295.06}, {"member": "bare α-Al₂O₃(0001)", "note": "1s of C in C4F6, bonded to 2 F and C, and to O of the surface; its sort is unchecked against measurements", "r²SCAN": 296.72, "HSE06": 296.94, "PBEsol": 296.5}, {"member": "bare anatase TiO₂(101)", "note": "1s of C in C4F6, bonded to 2 C and F; its sort is unchecked against measurements", "r²SCAN": 293.51, "HSE06": 293.72, "PBEsol": 293.38}, {"member": "bare monoclinic ZrO₂(-111)", "note": "1s of C in C4F6, bonded to 2 C and F, and to Zr of the surface; its sort is unchecked against measurements", "r²SCAN": 291.03, "HSE06": 291.24, "PBEsol": 291.09}, {"member": "bare monoclinic HfO₂(-111)", "note": "1s of C in C4F6, bonded to 2 F and C, and to Hf of the surface; its sort is unchecked against measurements", "r²SCAN": 293.21, "HSE06": 293.43, "PBEsol": 293.19}]}, {"quantity": "shift from free C4F6's C bonded to 2 F and C, in eV", "methods_and_checks": ["Plane-wave PAW DFT in VASP 6.6.1, as the difference of total energies with and without a core hole, corrected on a surface for the hole's periodic images. Each functional takes the same structure, which r²SCAN+rVV10 in our DFT code relaxed, mostly from a learned potential's proposal. Each element's binding energies are tied to one measured line, so the functionals' agreement on their size shows little, and it's their changes between members that test them. The runs have a frozen core, and on our test molecules r²SCAN's 2p shifts of Al, Si, P and S were on average 6 to 7% larger than all-electron PySCF's, by up to 0.6 eV, and some metals' were off by as large a share or more. A small shift whose initial- and final-state parts nearly cancel can be off by a larger one. A member with unlike atoms of an element gives the sort that its note names. Unless the quantity names an element, that atom can be of another element from one member to the next, as the one that binds comes first. Outside metals each face has its own zero, its vacuum level, so a change of binding energy between faces includes that of their potentials, and spectra wouldn't show it as it stands. Members can differ in their site and coverage, and their own records have the known errors."], "members": [{"member": "bare MgO(100)", "note": "1s of C in C4F6, bonded to 2 F and C, and to O of the surface; counted from free C4F6's C bonded to 2 F and C; its own record has a doubt; its sort is unchecked against measurements. Its energy was slow to settle, probably as electrons drifted into a level that the hole pulls down, so every functional's value may include some or all of that transfer.", "HSE06": -0.71, "PBEsol": -0.9}, {"member": "bare α-Al₂O₃(0001)", "note": "1s of C in C4F6, bonded to 2 F and C, and to O of the surface; counted from free C4F6's C bonded to 2 F and C; its sort is unchecked against measurements", "r²SCAN": 0.62, "HSE06": 0.68, "PBEsol": 0.53}, {"member": "bare anatase TiO₂(101)", "note": "1s of C in C4F6, bonded to 2 F and C; counted from free C4F6's C bonded to 2 F and C; its own record has a doubt; its sort is unchecked against measurements. Its energy was slow to settle, probably as electrons drifted into a level that the hole pulls down, so every functional's value may include some or all of that transfer.", "HSE06": -0.19, "PBEsol": -0.33}, {"member": "bare monoclinic ZrO₂(-111)", "note": "1s of C in C4F6, bonded to 2 F and C, and to O of the surface; counted from free C4F6's C bonded to 2 F and C; its sort is unchecked against measurements", "r²SCAN": -0.23, "PBEsol": -0.28}, {"member": "bare monoclinic HfO₂(-111)", "note": "1s of C in C4F6, bonded to 2 F and C, and to Hf of the surface; counted from free C4F6's C bonded to 2 F and C; its sort is unchecked against measurements", "r²SCAN": -2.89, "HSE06": -2.84, "PBEsol": -2.77}]}, {"quantity": "shift from free C4F6's C bonded to 2 C and F, in eV", "methods_and_checks": ["Plane-wave PAW DFT in VASP 6.6.1, as the difference of total energies with and without a core hole, corrected on a surface for the hole's periodic images. Each functional takes the same structure, which r²SCAN+rVV10 in our DFT code relaxed, mostly from a learned potential's proposal. Each element's binding energies are tied to one measured line, so the functionals' agreement on their size shows little, and it's their changes between members that test them. The runs have a frozen core, and on our test molecules r²SCAN's 2p shifts of Al, Si, P and S were on average 6 to 7% larger than all-electron PySCF's, by up to 0.6 eV, and some metals' were off by as large a share or more. A small shift whose initial- and final-state parts nearly cancel can be off by a larger one. A member with unlike atoms of an element gives the sort that its note names. Unless the quantity names an element, that atom can be of another element from one member to the next, as the one that binds comes first. Outside metals each face has its own zero, its vacuum level, so a change of binding energy between faces includes that of their potentials, and spectra wouldn't show it as it stands. Members can differ in their site and coverage, and their own records have the known errors."], "members": [{"member": "bare MgO(100)", "note": "1s of C in C4F6, bonded to 2 C and F, and to Mg of the surface; counted from free C4F6's C bonded to 2 C and F; its sort is unchecked against measurements", "r²SCAN": -3.95, "HSE06": -3.97, "PBEsol": -3.84}, {"member": "bare α-Al₂O₃(0001)", "note": "1s of C in C4F6, bonded to 2 C and F; counted from free C4F6's C bonded to 2 C and F; its sort is unchecked against measurements", "r²SCAN": -2.04, "HSE06": -1.99, "PBEsol": -1.99}, {"member": "bare anatase TiO₂(101)", "note": "1s of C in C4F6, bonded to 2 C and F; counted from free C4F6's C bonded to 2 C and F; its sort is unchecked against measurements", "r²SCAN": -0.65, "HSE06": -0.61, "PBEsol": -0.71}, {"member": "bare monoclinic ZrO₂(-111)", "note": "1s of C in C4F6, bonded to 2 C and F, and to Zr of the surface; counted from free C4F6's C bonded to 2 C and F; its sort is unchecked against measurements", "r²SCAN": -3.14, "HSE06": -3.08, "PBEsol": -3.01}, {"member": "bare monoclinic HfO₂(-111)", "note": "1s of C in C4F6, bonded to 2 C and F; counted from free C4F6's C bonded to 2 C and F; its sort is unchecked against measurements", "r²SCAN": -1.87, "HSE06": -1.84, "PBEsol": -1.84}], "agreement": {"margin": 0.1, "all methods": {"on_each_member's_sign": {"agree": 5, "disagree": 0}, "on_each_pair's_order": {"agree": 10, "disagree": 0}}, "HSE06 against r²SCAN": {"on_each_member's_sign": {"agree": 5, "disagree": 0}, "on_each_pair's_order": {"agree": 10, "disagree": 0}, "mean_difference": 0.032, "mean_absolute_difference_as_percent_of_the_mean_size": 1.7, "mean_absolute_difference_in_changes_between_members_as_percent_of_their_mean_size": 2.3}, "PBEsol against r²SCAN": {"on_each_member's_sign": {"agree": 5, "disagree": 0}, "on_each_pair's_order": {"agree": 10, "disagree": 0}, "mean_difference": 0.052, "mean_absolute_difference_as_percent_of_the_mean_size": 3.3, "mean_absolute_difference_in_changes_between_members_as_percent_of_their_mean_size": 5.8}}}, {"quantity": "shift from the substrate's own line, of a surface atom that the species has changed, in eV", "methods_and_checks": ["Plane-wave PAW DFT in VASP 6.6.1, as the difference of total energies with and without a core hole, corrected on a surface for the hole's periodic images. Each functional takes the same structure, which r²SCAN+rVV10 in our DFT code relaxed, mostly from a learned potential's proposal. Each element's binding energies are tied to one measured line, so the functionals' agreement on their size shows little, and it's their changes between members that test them. The runs have a frozen core, and on our test molecules r²SCAN's 2p shifts of Al, Si, P and S were on average 6 to 7% larger than all-electron PySCF's, by up to 0.6 eV, and some metals' were off by as large a share or more. A small shift whose initial- and final-state parts nearly cancel can be off by a larger one. A member with unlike atoms of an element gives the sort that its note names. Unless the quantity names an element, that atom can be of another element from one member to the next, as the one that binds comes first. Outside metals each face has its own zero, its vacuum level, so a change of binding energy between faces includes that of their potentials, and spectra wouldn't show it as it stands. Members can differ in their site and coverage, and their own records have the known errors."], "members": [{"member": "bare MgO(100)", "note": "2p3/2 of surface Mg bonded to 5 O, and to F of the species; its sort is unchecked against measurements", "r²SCAN": 0.92, "HSE06": 0.99, "PBEsol": 0.91}, {"member": "bare α-Al₂O₃(0001)", "note": "1s of surface O bonded to 2 Al, and to C of the species; its sort is unchecked against measurements", "r²SCAN": 2.57, "HSE06": 2.65, "PBEsol": 2.48}, {"member": "bare anatase TiO₂(101)", "note": "2p3/2 of surface Ti bonded to 5 O, and to F of the species; its own record has a doubt; its sort is unchecked against measurements. Its energy was slow to settle, probably as electrons drifted into a level that the hole pulls down, so every functional's value may include some or all of that transfer.", "HSE06": -0.12, "PBEsol": -0.08}, {"member": "bare monoclinic ZrO₂(-111)", "note": "3d5/2 of surface Zr bonded to 6 O, and to C and F of the species; its sort is unchecked against measurements", "r²SCAN": -0.29, "HSE06": -0.29, "PBEsol": -0.29}, {"member": "bare monoclinic HfO₂(-111)", "note": "4f7/2 of surface Hf bonded to 6 O, and to C of the species; its sort is unchecked against measurements", "r²SCAN": -0.32, "HSE06": -0.31, "PBEsol": -0.32}]}]}